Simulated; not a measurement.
{"formula": "Ni3GeAs", "space_group": "Pmmn", "property": "orbital make-up of the electronic states", "method": {"name": "r²SCAN, with Löwdin's projections of the states", "program": "our DFT code", "known_error": "In our tests on 61 crystals, our DFT code and VASP agreed within 0.05 eV on a centre and 1 point on a share nine times in ten, but another choice of orbitals often changes a share by 10 to 60% of itself, and typically moves a centre by 0.1 eV, or by 0.3 for an early metal's d and 0.7 for a metal's p."}, "notes": ["Our DFT code projects the states on free atoms' orbitals, made orthogonal by Löwdin's method, and our own script averages over energy, so counts and shares are approximate.", "A shell's centre is the mean energy of the middle 80% of its filled states, over all its element's atoms, and its marks are the means around their 10% and 90% points. Its count includes its share of the bonds, so a formally empty shell has one too.", "Energies are from the Fermi level, and states are counted down to −12 eV, or −17 for Ge 4s, Ge 4p, As 4s and As 4p. A shell may have gaps between its marks, so its centre is a mean and needn't be a level. Weight in a distant band can pull a mark far out, and the centre too.", "Densities of states are of both spins, and are converged to about 5%, except beside narrow peaks and in dips. Those at the Fermi level are averaged over about 0.1 eV, so beside a steep edge they take in its tail.", "The rest of the states lies in shells that aren't named, such as most elements' outer s, or in no orbital, as between the atoms. Most metals' empty p shells aren't projected on, so their neighbours' counts and shares take in part of that weight."], "values": {"filled_shells": {"Ni 3d": {"electrons_per_atom": 8.9, "centre_eV": -2.25, "lower_mark_eV": -4.3, "upper_mark_eV": -0.9}, "Ge 4s": {"electrons_per_atom": 1.5, "centre_eV": -9.82, "lower_mark_eV": -11.5, "upper_mark_eV": -4.8}, "Ge 4p": {"electrons_per_atom": 3.0, "centre_eV": -4.62, "lower_mark_eV": -7.7, "upper_mark_eV": -1.6}, "As 4s": {"electrons_per_atom": 1.7, "centre_eV": -12.14, "lower_mark_eV": -13.7, "upper_mark_eV": -6.9}, "As 4p": {"electrons_per_atom": 3.7, "centre_eV": -4.76, "lower_mark_eV": -7.2, "upper_mark_eV": -1.5}}, "states_at_the_fermi_level_per_eV_per_atom": 0.51, "mean_states_per_eV_per_atom_in_ranges_from_the_fermi_level": {"−1.5 to 0 eV": 1.14, "−0.3 to 0 eV": 0.61, "0 to 0.3 eV": 0.4, "0 to 1.5 eV": 0.39}, "shares_at_the_fermi_level_percent": {"Ni 3d": 68, "As 4p": 14, "Ge 4p": 9, "As 4s": 3, "Ge 4s": 2, "the rest": 4}, "states_at_the_fermi_level_per_eV_per_atom_of_its_element": {"Ni 3d": 0.58, "Ge 4s": 0.043, "Ge 4p": 0.24, "As 4s": 0.071, "As 4p": 0.36}}, "structure": {"origin_choice": 2, "cell": {"a": 3.764, "b": 5.035, "c": 6.651}, "sites": [["Ni", "2a", 0.25, 0.25, 0.0803], ["Ni", "4e", 0.25, 0.4995, 0.7273], ["Ge", "2b", 0.25, 0.75, 0.12], ["As", "2a", 0.25, 0.25, 0.4264]], "relaxed_in": "r²SCAN", "starting_structure": "a calculated one from the Alexandria database"}, "ground_state": {"method": "r²SCAN", "program": "our DFT code", "energy_above_hull_meV_per_atom": 59, "magnetic_order": "none"}, "notes_on_the_results": {"notes": ["Within 1.5 eV of the Fermi level the density of states, per eV and atom and averaged over about 0.1 eV, is highest (2.70) at −1.45 eV. It stays above half of that from −2.98 to −1.02 eV, which reaches beyond those 1.5 eV. Within 1.5 eV of the Fermi level it is lowest (0.30) at +1.40 eV."]}, "run_times": {"this_property": ["Our DFT code, r²SCAN single point with density of states (10 atoms, 420 k-points, 2,340-point k-mesh for the density of states): 40 s on 16 vCPUs (Intel Xeon)."]}}